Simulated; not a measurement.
{"film": "amorphous In–Sn–Zn oxide (In:Sn:Zn = 4:1:1)", "defect": "one added H", "series": "Added H atoms in amorphous In–Sn–Zn oxide (In:Sn:Zn = 4:1:1), from site to site", "method": "Plane-wave PAW DFT in our DFT code, at the one k-point (¼, ¼, ¼) and at the film's own fixed lattice. r²SCAN found the structures, with the middle of a smooth cutoff at 330 eV in the searches and then at 540 eV. HSE06, DD-PBE0 and HISS are single points at those structures, at 510 eV. DD-PBE0 has 1/ε∞ = 0.248 of exact exchange, by the film's calculated ε∞, and HISS is a double range-separated hybrid. An even number of electrons was relaxed without spin, and then tested for a lower magnetic state in r²SCAN, but in the hybrids only at saddles with a narrow gap. \"HSE06, relaxed\" is no single point, but has each structure converged again in HSE06. At each charge DFT relaxed starting structures about the site, and for a full shell that stayed there a learned potential proposed more. The lowest form at the site was taken, which needn't be the lowest in the cell. Where hops were searched, it then settled, step by step, into any lower minimum that it reaches with its electrons kept, either over less than 0.2 eV or, if that minimum is no hop away, by a way no higher than its lowest hop. Values are for the settled form unless they say otherwise. H was searched throughout one sphere, of radius 3.5 Å about an O, so its forms lie at different places. At +1 it's a hydroxyl. At −1 it was searched as H⁻ on metal, and separately as a hydroxyl beside two electrons that metals trap within 4.2 Å of the H, and a level takes the lower of those in each method unless it says otherwise. That second search mostly began by drawing two metals together as the O between them made way, or by making room for a lone pair on any Sn, Sb or Ge. It had no learned potential, hops or settling, so how fast its form arises is unknown, and charge 0 wasn't started from it. A formation energy has the Fermi level at the conduction edge, counts O from ½O₂ and H from ½H₂ at rest, and has Kumagai and Oba's correction for a charge's images. A level (q/q′) is the Fermi level at which those charges tie. Levels are counted from the same method's conduction edge in the perfect cell, with its atoms at rest, so a negative one is in the gap and a positive one in the band. That edge is at Γ, from a 2×2×2 mesh. Electrons that spread over more than a quarter of the atoms are the band's, and give no value. Atoms' shares and charges, lengths and harmonic wavenumbers are r²SCAN's. A free energy adds the ideal gas and three modes for each atom that comes or goes, and no other change in the film's vibrations or edges. To see whether the glass itself had relaxed, each full shell's form was undone, with any missing O put back in the best of up to 25 holes. A form one hop away wasn't, and may include such a gain. It's the end of one of the lowest few hops, and others may end lower. A metal counts as bonded to O and to H within 2.65 and 2.45 Å for In, 2.6 and 2.35 Å for Sn and 2.5 and 2.25 Å for Zn. A bond to O is broken or made if it passes that by 0.15 Å on both sides. Coordinates are in Å from the O, the vacant site, the H or the middle of two H.", "film's_making": "The film is modelled by 6 cubic and periodic cells of 150 atoms, with no surface and no hydrogen of their own. They're fully oxidised (In at +3, Sn at +4, Zn at +2), so no cation dopes them, and they have no carriers. A learned potential cooled each from a melt, at 30 K/ps from 1,900 to 700 K, at no pressure. Its cations began mixed at random, and cells so small can't show whether they would separate. r²SCAN relaxed the cells to zero pressure, though a cube keeps a shear stress, mostly of 1 to 2 GPa, and aged them: it put a vacancy (neutral, and +2) or a proton at each O, or a hydride beside each metal atom, relaxed, undid that and relaxed again, and kept forms that were over 0.04 eV lower with no O–O or metal–metal bond. A wider search can still find lower ones. A sputtered or ALD film isn't made so, and its structure may differ.", "known_errors": "A random sample of defects was repeated, across some tens of amorphous oxides of In or Sn with various other cations. At the same structures, 34 r²SCAN levels differed in VASP by 0.03 eV, and 70 formation energies by 0.05 (root mean squares; 2 and 4% of the gap). From each method's conduction edge, 136 levels lay on average 0.53 eV higher in r²SCAN than in the RPA with G₀W₀'s edge, and 0.38 higher in HSE06 (20 and 14% of G₀W₀'s gap). DD-PBE0's and HISS's differed from the RPA's by 2 and 4% of it (root mean squares), though their gaps are 19 and 23% wider. None of those was a one-electron level, or that of a hydroxyl's own search. At 16 sites in ten oxides with other cations than In, Ga and Zn, about 50% more starts were added to r²SCAN's search for a hydroxyl at −1. Fourteen kept their energy within 0.05 eV. One came out 0.09 eV higher, and one 0.74 lower, which lowers its level by about a third of r²SCAN's gap. The following tests are of the same methods in amorphous In–Ga–Zn oxides. At 34 sites r²SCAN's search was repeated with twice the effort and another seed. Of their 60 forms, 49 kept their energy within 0.05 eV. Seven came out lower, by up to 0.4 eV (about 30% of r²SCAN's gap), and four higher, by up to 0.75. Forms in five compositions were relaxed again in cells eight times as large, in r²SCAN at the lower cutoff and with no new search. Some bare vacancies then gave their electrons to the band, and fell by 0.4 to 1.5 eV (30% of r²SCAN's gap or more), so the small cell can hold forms that a film wouldn't. They were all three neutral ones whose filled level lay within 0.3 eV of the conduction edge, three of 13 from there to 0.7, and seven of nine at +1 within 0.6, but none of 13 deeper forms. With electrons kept at the defect, 39 levels moved by 0.05 eV (root mean square; 4% of that gap), and 81 formation energies by 0.06, but 20 others, in which more than five atoms move over 0.5 Å, by 0.18 (15%). Those tests were made before the hydroxyl was searched at −1. With about twice the starts its energy stayed within 0.05 eV at 17 of 24 sites, fell at six, by up to 0.3 eV (about 25% of r²SCAN's gap), and rose at one, by 0.4. A site then also starts from the whole cell's other minima, which lowered about one in eight, by a median of 0.3 eV and up to 1.2. Others may be missed by as much. In cells eight times as large, 20 forms with two electrons trapped beside one H were relaxed again too. Five of the nine whose filled level lay over r²SCAN's conduction edge or within 0.3 eV of it gave them to the band, but none of 11 deeper ones. With their electrons kept, their levels moved by 0.05 eV (root mean square; 3% of r²SCAN's gap). With the hydroxyl, 13 r²SCAN levels differed in VASP by 0.02 eV (2% of the gap), and 11 lay on average 0.57 eV over the RPA's, HSE06's 0.36 over, DD-PBE0's 0.04 under and HISS's 0.06 over (19, 12, 1 and 2% of G₀W₀'s gap). The correction for images puts its whole charge at the H, which by a model of two point charges lowers its level by about 0.02 eV.", "lab_check": "Nothing that this method gives for defects in this film has been checked against measurements. Against six measured amorphous oxides with Sn or Mg, HSE06's gaps were on average 31% too narrow, and HISS's and DD-PBE0's 12 and 15% off (root mean squares). What follows is of the same method in oxides of In, Ga and Zn alone. We found no measured thermodynamic level or formation energy of this defect in an amorphous film, so those and their trends with composition are unchecked. r²SCAN and HSE06 make H a shallow donor in crystalline ZnO, In₂O₃ and β-Ga₂O₃, as H or muonium is observed to be, while DD-PBE0 and HISS put its (+1/−1) level 0.3 eV under β-Ga₂O₃'s conduction edge. In dense amorphous InGaZnO₄ each method makes the lowest H⁺ stabler than the lowest H⁻ up to the conduction edge, in all eight cells, and in HSE06 no neutral atom was stable at any of 58 sites, as measured carriers and muons imply. A hydroxyl beside two trapped electrons, which was searched after that check, is stabler than the cell's lowest H⁺ at the edge in one of them in DD-PBE0 and HISS, and in none in r²SCAN or HSE06. With no bar set, H⁻'s filled level there (at the 50 or so sites where it stood out from the valence band) was on average 27% shallower in HSE06 than a measured state that grows with H but may be OH's, and 3 to 6% deeper in HISS and DD-PBE0. Five of hydrogen's harmonic wavenumbers in crystalline ZnO and In₂O₃ were 5.3% from measured ones in r²SCAN (root mean square, with the stretches' anharmonicity taken out), which just misses our bar of 5%. HSE06's gap of amorphous InGaZnO₄ is 21% under measured ones, and DD-PBE0's and HISS's are 8 to 9% over.", "cell": {"atoms": "In40 Sn10 Zn10 O90", "side_Å": 12.41, "film's_density_g/cm³": 6.72}, "site": "cell 3, site 130, an O that was chosen at random, apart from its cell's others", "cell's_gap_eV": {"r²SCAN": 0.91, "HSE06": 1.93, "DD-PBE0": 2.6, "HISS": 2.84, "HSE06, relaxed": 2.03}, "calculated_static_permittivity_in_the_correction": 15.4, "charges": [{"charge": "+1", "starting_structures": "55, of which 23 went to another place or bonding", "hydrogen_is": "a hydroxyl", "hydrogen": [{"nearest_O_Å": 0.973, "next_O_Å": 1.91, "between_those_O_Å": 2.87, "nearest_O's_metals": "Zn at 2.08 Å (6 O), In at 2.16 Å (6 O), In at 2.36 Å (5 O)", "Bader_charge_e": 0.59}], "from_the_chosen_site_Å": 3.23, "film's_change": {"furthest_move": "O by 0.74 Å", "move_over_0.5_Å": "1 O", "bonds_broken": "2 In–O and 1 Zn–O", "bonds_made": "2 In–O"}, "atoms_within_3.5_Å_xyz": "H 0.00 0.00 0.00; O 0.12 -0.91 0.33; O -0.31 1.58 -1.02; Zn -0.79 -1.93 -1.24; O 1.13 1.09 2.05; Sn 1.09 2.40 0.40; In 0.25 -1.01 2.48; O 0.14 -0.89 -2.57; In 1.87 0.13 -2.26; In 2.11 -2.15 0.11; O 2.39 1.61 -0.92; O -2.57 -0.30 -1.71; Sn -2.37 1.63 -1.20; O 2.33 -1.42 2.06; O -2.99 1.57 0.68; O -2.20 -2.65 -0.09", "H's_wavenumbers_cm⁻¹": [3555, 905, 786], "formation_energy_eV": {"r²SCAN": -1.32, "HSE06": -1.34, "DD-PBE0": -1.05, "HISS": -1.17, "HSE06, relaxed": -1.26}, "of_which_the_images'_correction_in_r²SCAN_eV": 0.09, "a_lower_form_one_hop_away": {"hop": "the proton moves to another O", "barrier_in_r²SCAN_eV": 0.57, "formation_energy_eV": {"r²SCAN": -1.5, "HSE06": -1.43, "DD-PBE0": -1.13, "HISS": -1.11, "HSE06, relaxed": -1.37}}, "to_add_for_a_free_energy_eV": {"for its H, against 0.05 bar of H₂": {"100 °C": 0.44, "250 °C": 0.56}}}, {"charge": "0", "searched_without": "any start from the hydroxyl beside trapped electrons, which with one electron may be a form too, and the lowest", "starting_structures": "2, of which 2 gave electrons to the conduction band", "no_form": "r²SCAN found none here, and the hybrids weren't tried."}, {"charge": "−1", "searched_as": "H⁻ on metal", "starting_structures": "45, of which 4 went to another place or bonding and 15 gave electrons to the conduction band", "hydrogen_is": "H on metal", "hydrogen": [{"nearest_O_Å": 2.486, "its_metals": "In at 1.82 Å (5 O), In at 1.91 Å (4 O)", "Bader_charge_e": -0.42}], "from_the_chosen_site_Å": 3.7, "film's_change": {"furthest_move": "O by 0.75 Å", "move_over_0.5_Å": "4 O and 1 In", "bonds_broken": "3 In–O", "bonds_made": "3 In–O"}, "atoms_within_3.5_Å_xyz": "H 0.00 0.00 0.00; In 0.83 -1.08 -1.20; In 0.12 0.57 1.81; O -1.27 -0.93 1.92; O 1.26 0.97 -2.00; O 1.65 1.86 1.16; O -1.00 -2.47 -0.87; O 2.74 -1.05 -0.16; O -2.69 1.40 0.26; O -1.88 0.93 -2.44; O 1.77 -0.41 2.84; In 2.71 1.88 -0.76; Zn -1.92 -2.69 0.91; O -1.15 2.14 2.44", "H's_wavenumbers_cm⁻¹": [1669, 731, 703], "highest_filled_Kohn–Sham_level_with_over_8%_on_H,_where_near_or_over_the_valence_edge_eV": {"HSE06": -1.8, "DD-PBE0": -2.46, "HISS": -2.67, "HSE06, relaxed": -1.88}, "formation_energy_eV": {"r²SCAN": 1.3, "HSE06": 1.07, "DD-PBE0": 0.77, "HISS": 0.44, "HSE06, relaxed": 1.03}, "of_which_the_images'_correction_in_r²SCAN_eV": 0.07, "to_add_for_a_free_energy_eV": {"for its H, against 0.05 bar of H₂": {"100 °C": 0.31}}}, {"charge": "−1", "searched_as": "a hydroxyl beside two trapped electrons", "starting_structures": "106, of which 85 gave electrons to the conduction band, 11 went to another place or bonding and 3 trapped their charge elsewhere in the film. The structure given was relaxed from a minimum of another search in this cell", "hydrogen_is": "a hydroxyl", "hydrogen": [{"nearest_O_Å": 0.985, "next_O_Å": 1.82, "between_those_O_Å": 2.79, "nearest_O's_metals": "In at 2.13 Å (5 O), In at 2.23 Å (6 O)", "Bader_charge_e": 0.59}], "trapped_electrons": {"of_the_highest_filled_level": "Sn with 4 O has 19% (and gains 0.78 e), Sn with 5 O has 9% (and gains 0.35 e)", "closest_of_those_metals": "Sn–Sn at 2.88 Å, against 3.77 in the perfect film"}, "from_the_chosen_site_Å": 3.39, "film's_change": {"furthest_move": "Sn by 1.68 Å", "move_over_0.5_Å": "1 Sn, 5 O and 1 In", "bonds_broken": "4 In–O, 4 Sn–O and 1 Zn–O", "bonds_made": "6 In–O and 1 Sn–O"}, "atoms_within_3.5_Å_xyz": "H 0.00 0.00 0.00; O -0.76 -0.48 -0.40; O 1.24 1.10 0.74; Zn -0.52 2.04 0.32; In 0.44 -2.00 -1.30; O -0.97 0.60 2.22; O 1.90 -0.53 -1.66; In -2.01 -0.92 1.39; O -0.24 2.15 -1.66; Sn 2.95 0.62 -0.35; O -0.46 -2.45 1.99; In 0.78 0.10 3.21; O 1.89 -2.83 0.07; In -1.67 1.10 -2.86", "H's_wavenumbers_cm⁻¹": [3306, 1186, 805], "trapped_electrons'_Kohn–Sham_level_eV": {"r²SCAN": -0.09, "HSE06": -0.61, "DD-PBE0": -1.25, "HISS": -1.17, "HSE06, relaxed": -0.75}, "formation_energy_eV": {"r²SCAN": 1.22, "HSE06": 1.01, "DD-PBE0": 0.72, "HISS": 0.61, "HSE06, relaxed": 0.97}, "of_which_the_images'_correction_in_r²SCAN_eV": 0.06, "relaxed_at_+1,_in_r²SCAN_at_the_lower_cutoff": {"over_the_form_given_at_+1_eV": 1.34, "film's_furthest_atom_from_its_first_place_Å": 1.39}}], "level_(+1/−1)_from_the_conduction_edge_eV": {"r²SCAN": 1.27, "HSE06": 1.18, "DD-PBE0": 0.88, "HISS": 0.81, "HSE06, relaxed": 1.11}, "that_level_with_each_form_at_−1_eV": {"searched as H⁻ on metal": {"r²SCAN": 1.31, "HSE06": 1.21, "DD-PBE0": 0.91, "HISS": 0.81, "HSE06, relaxed": 1.15}, "searched as a hydroxyl beside two trapped electrons": {"r²SCAN": 1.27, "HSE06": 1.18, "DD-PBE0": 0.88, "HISS": 0.89, "HSE06, relaxed": 1.11}}, "that_level_with_the_lower_forms_one_hop_away_eV": {"r²SCAN": 1.36, "HSE06": 1.22, "DD-PBE0": 0.93, "HISS": 0.78, "HSE06, relaxed": 1.17}, "stable_charge_at_the_conduction_edge,_before_any_hop": {"r²SCAN": "+1", "HSE06": "+1", "DD-PBE0": "+1", "HISS": "+1", "HSE06, relaxed": "+1"}, "those_methods_agree_on_it": true, "notes": ["At charge +1, the film doesn't go back once the defect is undone, but in r²SCAN stays 0.06 eV over where it began.", "In the first form at −1, it settled outside the places or the bonding that were searched, and the values are for where it went.", "In the second form at −1, in r²SCAN, the highest filled level lies over the conduction edge or within 0.3 eV of it, so in a larger cell the band may take its electrons.", "In the second form at −1, the film doesn't go back once the defect is undone, but in r²SCAN stays 0.91 eV over where it began."], "note_on_the_runs": "A run of rough relaxations has up to four, with the time of all and the steps of the longest.", "run_times": ["rough r²SCAN relaxations of a search, in our DFT code, 63 runs (150 to 151 atoms): 60 to 1,884 s each on 4 vCPUs (AMD EPYC, Intel Xeon).", "relaxations with a learned potential, and not DFT, 2 runs (151 atoms): 8 to 10 s each on one shared H100.", "r²SCAN relaxation and single point, in our DFT code, 6 runs (150 to 151 atoms): 135 to 465 s each on 8 vCPUs (AMD EPYC, Intel Xeon).", "single points in HSE06, DD-PBE0, HISS, with the search for lower states, in our DFT code, 4 runs (150 to 151 atoms): 39 to 49 s each on one H100.", "HSE06 relaxation and single point, in our DFT code, 4 runs (150 to 151 atoms): 21 to 27 s each on one H100.", "r²SCAN force constants by finite differences, in our DFT code, 3 runs (151 atoms): 247 to 505 s each on 8 vCPUs (AMD EPYC, Intel Xeon).", "the molecule H₂ in each method, in our DFT code (2 atoms): 56 s on one H200.", "single points in r²SCAN, HSE06, DD-PBE0, HISS, with the search for lower states, in our DFT code (150 atoms): 98 s on one H100.", "single points in HSE06, with the search for lower states, in our DFT code (150 atoms): 40 s on one H100."]}